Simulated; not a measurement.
{"formula": "Cs2Li2PuS4", "space_group": "C2/m", "property": "relaxed structure and formation energy", "method": {"name": "r²SCAN+rVV10", "program": "dft", "known_error": "On compounds of Pa to Cm in our tests, with or without rVV10, it missed over 50 measured formation enthalpies by 0.07 to 0.08 eV per atom and 147 volumes by 2.2% on average."}, "notes": ["A learned potential took the relaxation's first steps, and DFT finished it. No distortion of lower symmetry was looked for, except any that an order of spins or orbitals brings, so the crystal may be unstable against one.", "The values with spin–orbit coupling rest on a further run, with no atom moved and the spins started along c. All the others leave it out. With Pa to Cm we haven't tested the coupling's effect on the formation energy against measurement, and it can differ much between functionals and between programs.", "The hull is built from a list of measured and predicted phases of these elements, in the same method. Most of those were relaxed by a learned potential and then loosely by DFT, which in a few left the potential's cell as it was.", "In our tests the cohesive energies of Th to Cm missed by up to 1 eV per atom.", "The density takes Pu's mass number as 244.", "A label such as S1 counts that element's sites, in the structure's order.", "Our list of phases has no other structure of this formula, so none was compared.", "A partly filled 5f shell has several states in r²SCAN, and a calculation can end in one that is up to 0.1 eV per atom above the lowest, with another gap and another ranking of the magnetic orders.", "The moments on plutonium are the spins alone, without the orbital moment, which opposes the spin and is usually as large or larger. The real moments on plutonium, and their order, may be quite different, or they may vanish. With five 5f electrons plutonium's real moment is about 1 μB at most, and with six it is zero, so a larger spin here doesn't mean a larger real moment.", "Plutonium has no stable isotope, so this crystal is radioactive.", "With spin–orbit coupling a gap in r²SCAN+rVV10 is usually too narrow, so it needn't be nearer the real one than the gap without.", "r²SCAN+rVV10 can choose the wrong magnetic order, or give one to a crystal that really has none."], "caution": "Some of these results are doubtful; see the notes after them.", "values": {"formation_energy_eV_per_atom": -1.68, "energy_above_hull_meV_per_atom": 0, "cohesive_energy_eV_per_atom": 3.99, "band_gap_eV": 0.77, "gap_is_direct": false, "least_direct_gap_eV": 0.97, "density_g_per_cm3": 4.68, "volume_Å3_per_atom": 25.7, "magnetic_order": "ferromagnetic", "kind_of_order_is_decided_in_this_method": false, "net_moment_μB_per_formula_unit": 4.0, "formation_energy_with_spin_orbit_eV_per_atom": -1.69, "band_gap_with_spin_orbit_eV": 0.51, "dimensions_of_bonding": 3, "is_polar": false, "nearest_neighbours_Å": {"Li–S": 2.41, "Pu–S": 2.69, "Cs–S": 3.52}, "neighbours": {"Cs": "7 S at 3.52 to 3.64 Å", "Li": "4 S (2 at 2.41, 1 at 2.44 and 1 at 2.49 Å) [LiS₄ tetrahedron, angles 102 to 119°]", "Pu": "6 S (2 at 2.69 and 4 at 2.74 Å) [PuS₆ octahedron, angles 82 to 98°]", "S1": "3 Li (2 at 2.41 and 1 at 2.49 Å), 1 Pu at 2.69 Å and 3 Cs (2 at 3.52 and 1 at 3.58 Å)", "S2": "1 Li at 2.44 Å, 2 Pu at 2.74 Å and 4 Cs (2 at 3.57 and 2 at 3.64 Å)"}, "shortest_distances_of_other_pairs_Å": {"Li–Li": 2.9, "Li–Pu": 3.43, "Cs–Li": 3.72, "Cs–Cs": 3.98}, "lowest_mixture_of_other_formulas": [{"formula": "Cs2PuS3", "space_group": "P2_1/m", "share_of_atoms": 0.667, "formation_energy_eV_per_atom": -1.694, "structure_is_by_analogy": true}, {"formula": "Li2S", "space_group": "Fm-3m", "share_of_atoms": 0.333, "formation_energy_eV_per_atom": -1.511, "structure_is_from": "the Materials Project"}], "energy_above_that_mixture_meV_per_atom": -47}, "structure": {"cell": {"a": 14.944, "b": 4.147, "c": 7.87, "beta": 108.49}, "sites": [["Cs", "4i", 0.14, 0, 0.5625], ["Li", "4i", 0.3198, 0, 0.015], ["Pu", "2a", 0, 0, 0], ["S", "4i", 0.1887, 0, 0.1458], ["S", "4i", 0.4824, 0, 0.2143]], "relaxed_in": "r²SCAN+rVV10", "before_relaxation": {"source": "a calculated one from the Alexandria database", "space_group": "C2/m", "cell": {"a": 15.1, "b": 4.187, "c": 7.974, "beta": 108.66}, "sites": [["Cs", "4i", 0.1397, 0, 0.5651], ["Li", "4i", 0.3195, 0, 0.0117], ["Pu", "2a", 0, 0, 0], ["S", "4i", 0.1882, 0, 0.1449], ["S", "4i", 0.4825, 0, 0.2092]]}}, "notes_on_the_results": {"notes": ["Through its 4 S, Li shares edges with 2 Li and 2 Pu, and corners with 2 Li (Li–S–Li 119°) and 1 Pu. Through its 6 S, Pu shares edges with 4 Li and 2 Pu, and corners with 2 Li. That count leaves out Cs.", "The formation energy is relative to bcc Cs, bcc Li, distorted δ-Pu (not its usual form, antiferromagnetic in r²SCAN+rVV10, unlike the real metal) and orthorhombic S₈.", "The relaxed crystal is itself among the listed phases, one from Alexandria.", "The magnetic order is undecided, since the lowest states are too close to rank with confidence.", "The band gap is indirect, from Γ to a point near k = (0, 0.52, 0). Both edges of the gap belong to the majority spin. The least direct gap within one spin lies at the zone-boundary point k = (1, 0, 0). r²SCAN puts the filled 5f levels of plutonium too high and the empty ones too low, so the real gap may be much wider than r²SCAN's. Here k is in the reciprocal axes of the conventional cell."]}, "run_times": {"relaxation_and_ground_state": ["The learned potential PET-OMat, first guess at the structure, which DFT may not use (9 atoms): 11 s on 4 vCPUs (AMD EPYC).", "r²SCAN+rVV10 single point, 7 runs (9 atoms, spin-polarised): from 17 s (60 k-points, light settings) to 69 s (48 k-points) on 4 vCPUs (AMD EPYC), summing to 3.2 min.", "r²SCAN+rVV10 single point, 13 runs (spin-polarised): from 15 s (9 atoms, 144 k-points, light settings) to 2.4 min (36 atoms, 54 k-points) on 16 vCPUs, summing to 11 min.", "r²SCAN+rVV10 relaxation (9 atoms, 80 k-points, spin-polarised, 6 steps): 1.9 min on 16 vCPUs (AMD EPYC).", "r²SCAN+rVV10 single point with band energies, 3 runs (9 atoms, spin-polarised): from 27 s (60 k-points, bands at 17 k-points) to 45 s (216 k-points, bands at 181 k-points) on 16 vCPUs (AMD EPYC), summing to 1.9 min.", "r²SCAN+rVV10+SOC single point with band energies, 2 runs (9 atoms, 60 k-points): 68 s (bands at 17 k-points) and 2.8 min (with a search for the band edges over many further k-points) on 16 vCPUs (AMD EPYC).", "Together these used 5.1 vCPU-hours."]}}